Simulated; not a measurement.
{"formula": "SrAl2Si2O8", "space_group": "C2/c", "property": "relaxed structure and formation energy", "method": {"name": "r²SCAN", "program": "dft", "known_error": "On oxides and halides in our tests, it missed measured formation enthalpies by 0.07 eV per atom and volumes by 1% on average. Its competing phases and elements may have used any of our builds. Put on one zero, their energies agreed within 0.13 meV per atom in nine of ten, but about one magnetic run in fifty ended in another state."}, "notes": ["A learned potential took the relaxation's first steps, and DFT finished it. No distortion of lower symmetry was looked for, except any that an order of spins or orbitals brings, so the crystal may be unstable against one.", "The hull is built from a list of measured and predicted phases of these elements, in the same method. Most of those were relaxed by a learned potential and then loosely by DFT, which in a few left the potential's cell as it was.", "A label such as Al1 counts that element's sites, in the structure's order.", "The formation energy is relative to fcc Sr (ferromagnetic in r²SCAN, unlike the real metal; the moments lower that metal by about 8 meV per Sr atom), fcc Al, diamond Si and O₂ molecules.", "A real form can lie above another if it is made at high pressure or temperature. DFT can also misrank two forms, as r²SCAN puts rutile above anatase, and hcp Co above bcc.", "The gap in r²SCAN is typically 20 to 30% too narrow, by our tests."], "caution": "Some of these results are doubtful; see the notes after them.", "values": {"formation_energy_eV_per_atom": -3.26, "energy_above_hull_meV_per_atom": 9, "cohesive_energy_eV_per_atom": 6.42, "band_gap_eV": 5.42, "gap_is_direct": false, "least_direct_gap_eV": 5.43, "density_g_per_cm3": 3.07, "volume_Å3_per_atom": 13.54, "magnetic_order": "none", "dimensions_of_bonding": 3, "is_polar": false, "nearest_neighbours_Å": {"Si–O": 1.61, "Al–O": 1.73, "Sr–O": 2.45}, "neighbours": {"Sr": "9 O at 2.45 to 3.27 Å [1 more O at 3.65 Å]", "Al1 and Al2": "4 O at 1.73 to 1.76 Å [AlO₄ tetrahedron, angles 99 to 116°]", "Si1 and Si2": "4 O at 1.61 to 1.64 Å [SiO₄ tetrahedron, angles 102 to 115°]", "O1, O2, O6 and O7": "1 Si at 1.62 Å, 1 Al at 1.74 to 1.75 Å (Si–O–Al 137 to 146°) and 1 Sr at 2.74 to 2.86 Å", "O3": "1 Si at 1.63 Å, 1 Al at 1.75 Å (Si–O–Al 127°) and 1 Sr at 2.45 Å", "O4 and O5": "1 Si at 1.61 to 1.62 Å, 1 Al at 1.73 to 1.74 Å (Si–O–Al 130 to 132°) and 1 Sr at 3.10 to 3.27 Å", "O8": "1 Si at 1.64 Å, 1 Al at 1.76 Å (Si–O–Al 138°) and 2 Sr at 2.62 and 2.63 Å"}, "shortest_distances_of_other_pairs_Å": {"Al–Si": 3.03, "Sr–Si": 3.39, "Sr–Al": 3.47, "Al–Al": 3.83}, "lowest_mixture_of_other_formulas": [{"formula": "Al2SiO5", "space_group": "P-1", "share_of_atoms": 0.615, "formation_energy_eV_per_atom": -3.207, "structure_is_from": "the Materials Project"}, {"formula": "SrSiO3", "space_group": "C2/c", "share_of_atoms": 0.385, "formation_energy_eV_per_atom": -3.271, "structure_is_from": "the Materials Project"}], "energy_above_that_mixture_meV_per_atom": -29}, "measured": ["The measured melting point is 1933 K, by quenching (Dittler and Lasch, Sitzungsberichte der Akademie der Wissenschaften in Wien, 1931).", "The measured mean linear thermal expansion is 5.63 × 10⁻⁶/K, from 293 to 943 K, by x-ray diffraction, on a single crystal (Benna and Bruno, American Mineralogist, 2001).", "Measured: density 3.08 g/cm³ (monocelsian)."], "structure": {"cell": {"a": 13.088, "b": 13, "c": 8.405, "beta": 99.95}, "sites": [["Sr", "8f", 0.1847, 0.2473, 0.202], ["Al", "8f", 0.0799, 0.3704, 0.5231], ["Al", "8f", 0.1332, 0.0728, 0.8863], ["Si", "8f", 0.0786, 0.1371, 0.5126], ["Si", "8f", 0.1416, 0.4237, 0.8992], ["O", "8f", 0.0461, 0.1319, 0.9948], ["O", "8f", 0.0545, 0.3742, 0.9923], ["O", "8f", 0.1078, 0.25, 0.4473], ["O", "8f", 0.1196, 0.0593, 0.3876], ["O", "8f", 0.1318, 0.4532, 0.3952], ["O", "8f", 0.1386, 0.1242, 0.6969], ["O", "8f", 0.1437, 0.3754, 0.7224], ["O", "8f", 0.2498, 0.3785, 0.0042]], "relaxed_in": "r²SCAN", "before_relaxation": {"source": "a calculated one from the Materials Project", "space_group": "C2/c", "cell": {"a": 13.226, "b": 13.133, "c": 8.441, "beta": 99.91}, "sites": [["Sr", "8f", 0.1844, 0.2487, 0.2005], ["Al", "8f", 0.0795, 0.371, 0.5208], ["Al", "8f", 0.1332, 0.0729, 0.8843], ["Si", "8f", 0.078, 0.137, 0.5106], ["Si", "8f", 0.1422, 0.4242, 0.897], ["O", "8f", 0.046, 0.1317, 0.9931], ["O", "8f", 0.0542, 0.3767, 0.9911], ["O", "8f", 0.1052, 0.2503, 0.4428], ["O", "8f", 0.1185, 0.0589, 0.3846], ["O", "8f", 0.1324, 0.4524, 0.3913], ["O", "8f", 0.1401, 0.1248, 0.6948], ["O", "8f", 0.1445, 0.3745, 0.7204], ["O", "8f", 0.2499, 0.3788, 0.0038]]}}, "notes_on_the_results": {"notes": ["Through its 9 O, Sr shares edges with 1 Sr, 3 Al and 3 Si, and corners with 3 Al and 3 Si. Through its 4 O, Al1 shares an edge with 1 Sr, and corners with 2 Sr and 4 Si. Through its 4 O, Al2 shares edges with 2 Sr, and corners with 1 Sr and 4 Si. Through its 4 O, Si1 shares an edge with 1 Sr, and corners with 2 Sr and 4 Al. Through its 4 O, Si2 shares edges with 2 Sr, and corners with 1 Sr and 4 Al.", "The crystal lies 9 meV per atom above another structure of this formula, one from OQMD in space group P2_1/c. That structure has a formation energy of −3.268 eV per atom and 13.4 Å³ per atom, and is listed with 52 atoms in its primitive cell. On its own mesh of k-points, that structure's gap is 5.6 eV in r²SCAN.", "The relaxed crystal is itself among the listed phases, one from the Materials Project, and the Materials Project or the COD lists a sample in its space group.", "No moments survive from a start with parallel spins.", "The band gap is indirect, from a point near k = (0.64, 0, 0.16) to Γ. The least direct gap lies at Γ. Here k is in the reciprocal axes of the conventional cell."]}, "run_times": {"relaxation_and_ground_state": ["The learned potential PET-MAD, first guess at the structure, which DFT may not use (52 atoms): 20 s on 4 vCPUs (Intel Xeon).", "r²SCAN single point, 2 runs (52 atoms): 15 s (18 k-points, spin-polarised) and 23 s (60 k-points) on 16 vCPUs (AMD EPYC).", "r²SCAN relaxation (52 atoms, 18 k-points, 4 steps): 17 s on 16 vCPUs (AMD EPYC).", "r²SCAN single point with band energies, 2 runs (52 atoms, 18 k-points): 12 s (bands at 16 k-points) and 21 s (bands at 45 k-points) on 16 vCPUs (AMD EPYC).", "Together these used 25 vCPU-minutes."]}}